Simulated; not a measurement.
{"formula": "GeBrF", "space_group": "P2_1/m", "property": "effective masses", "method": {"name": "r²SCAN+rVV10 without spin–orbit coupling or phonons, as the bare bands' conductivity masses, averaged over each edge's carriers at 300 K", "program": "The DFT code and BoltzTraP2 26.3.1", "known_error": "In our tests against HSE06 with spin–orbit coupling, r²SCAN's mean masses were 8% off for the electrons of 12 semiconductors and 13% off for the holes of nine, which were mostly too light."}, "notes": ["A carrier's mass is the harmonic mean over directions.", "The distance to the next band is the least at one k-point, among the states within 0.1 eV of the edge.", "Coordinates of k are in the reciprocal axes of the conventional cell.", "The remaining notes are on the crystal's structure and ground state.", "The gap of a halide in r²SCAN+rVV10 is typically 25 to 35% too narrow, by our tests."], "caution": "Some of these results are doubtful; see the notes after them.", "structure": {"cell": {"a": 5.019, "b": 5.426, "c": 5.9, "beta": 120.97}, "sites": [["Ge", "2e", 0.3322, 0.25, 0.172], ["Br", "2e", 0.2835, 0.25, 0.5688], ["F", "2a", 0, 0, 0]], "relaxed_in": "r²SCAN+rVV10", "starting_structure": "a calculated one from the Alexandria database"}, "values": {"electron_mass_mₑ": 0.37, "electron_masses_by_direction_mₑ": {"at 3° from c": 0.15, "along b": 1.1, "at 3° from the normal to the bc plane": 1.6}, "electron_density_of_states_mass_mₑ": 0.64, "effective_density_of_conduction_states_at_300_K_per_cm3": 1.3e+19, "conduction_bottom_at": "zone-boundary point k = (0, 0, 0.5)", "distance_to_the_next_conduction_band_eV": 0.62, "hole_mass_mₑ": 0.92, "hole_masses_by_direction_mₑ": {"along c": 0.38, "along b": 2.2, "normal to the bc plane": 4.8}, "hole_density_of_states_mass_mₑ": 3.7, "effective_density_of_valence_states_at_300_K_per_cm3": 1.8e+20, "valence_top_at": "near k = (0, 0.3, 0.5)", "distance_to_the_next_valence_band_eV": 0.24}, "ground_state": {"method": "r²SCAN+rVV10", "program": "dft", "energy_above_hull_meV_per_atom": 40, "magnetic_order": "none"}, "notes_on_the_results": {"notes": ["HSE06 puts the valence top near k = (0.33, 0, −0.5), so the holes' masses may differ from these.", "The remaining notes are on the crystal's structure and ground state.", "The crystal's relaxation moved far from the starting structure."]}, "run_times": {"this_property": ["r²SCAN+rVV10 single point with band energies, 2 runs (6 atoms, 72 k-points): 7 s (bands at 113 k-points) and 7 s (bands at 1 k-point) on 4 vCPUs (Intel Xeon).", "r²SCAN+rVV10 single point with band energies, 4 runs (6 atoms, 72 k-points): from 8 s (bands at 264 k-points) to 10 s (bands at 320 k-points) on 16 vCPUs (Intel Xeon), summing to 37 s.", "BoltzTraP2, band interpolation and Boltzmann transport (6 atoms, 3 bands, 630 irreducible k-points): 10 s on 4 vCPUs (AMD EPYC).", "Together these used 11 vCPU-minutes."]}}